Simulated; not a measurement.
{"formula": "GaAs", "space_group": "F-43m", "property": "point defect", "of": {"defect": "interstitial Ga"}, "method": {"name": "HSE06 supercell at one k-point, with the atoms relaxed from where r²SCAN left them after a search in PBEsol, and corrected for its size, with r²SCAN's changes of energy in a larger supercell of 128 atoms", "program": "VASP 6.6.1, with our DFT code for the band gap and the permittivities, our DFT code for the step to the valence-band top, and pydefect 0.10.1 for the correction", "known_error": "This sort of defect wasn't checked systematically, but donors' levels deeper than 0.1 eV were 0.3 eV from measured ones on average, and anion vacancies' 0.5 eV; those tests had no larger supercell and no relaxation in the hybrid. Any check of this hybrid's levels against measurement, here or in the notes, used r²SCAN's step from the supercell's highest filled level to the valence-band top. None was repeated with the hybrid's own step, which is used here. That step is calculated in our DFT code, and is taken to be the same in VASP."}, "notes": ["Each charge's spin was chosen in PBEsol, at a k-point that splits degenerate levels, so a higher one may be the true one. Only the nearest neighbours are listed, so longer bonds may be left out.", "A shallow level's depth isn't the hybrid's own, since the model takes its mass and permittivity from the study in r²SCAN."], "caution": "Some of these results are doubtful; see the notes after them.", "structure": {"cell": {"a": 5.666}, "sites": [["Ga", "4a", 0, 0, 0], ["As", "4c", 0.25, 0.25, 0.25]], "relaxed_in": "r²SCAN", "starting_structure": "a measured one from the Crystallography Open Database"}, "values": {"host_band_gap_eV": 1.35, "stable_charges": [1, 0], "further_charges_may_be_stable": true, "transition_levels": [{"charges": "+1/0", "above_valence_band_eV": 1.35, "below_conduction_band_eV": 0.0, "kind": "shallow donor"}]}, "ground_state": {"method": "r²SCAN", "program": "our DFT code", "energy_above_hull_meV_per_atom": 0, "magnetic_order": "none"}, "notes_on_the_results": {"notes": ["Charges from +3 to −1 were calculated, in a supercell of 54 atoms whose images lie 12.0 Å apart. There, at one mean-value k-point, away from Γ, VASP relaxed 13 defect structures with PBEsol, and then, with r²SCAN, the best at each charge that the defect held. A relaxation stops, often at its first step in the second functional, once it is predicted to gain under 4 meV more in the first or 8 meV in the second, and that gain is counted. One that runs out of steps may have up to 50 meV left. The size correction (after Kumagai and Oba) uses a static permittivity of 13.6.", "VASP then relaxed the perfect cell and five of the defect's structures in HSE06, on the same lattice. The perfect cell's atoms hardly moved. The valence-band top is the perfect cell's highest level, moved by HSE06's own step from its k-point to the true top, and the gap of 1.4 eV is HSE06's by our DFT code. The step from the perfect cell's highest filled level to the valence-band top is 0.21 eV, by two HSE06 runs in our DFT code on r²SCAN's structures: the perfect supercell at its one k-point, and the crystal's own cell on a k-mesh. Having only one k-point shifts that level, usually downwards through the exact exchange, and counting the step from it cancels that error.", "A charge of +2 isn't counted, since its last carriers may belong to the host, and stay near the defect only in so small a cell. But it may be a real state of the defect.", "With r²SCAN, VASP also relaxed the states that are stable or nearly so in a larger supercell, of 128 atoms whose images lie 16.0 Å apart, and corrected them likewise. That changed their energies by −0.04 eV at +2 and −0.06 eV at +1. HSE06 wasn't run in that cell, and its energies at those charges are given the same changes.", "As the Fermi level rises through the gap, the defect's charge seems to go from +2 to +1, then 0. (+2/+1) isn't settled, and came out 0.06 eV above the valence-band top and 1.29 eV below the conduction-band bottom. (+1/0) is shallow: no deeper state of its electron was found, and a hydrogen-like model with a calculated band mass of 0.072 free-electron masses binds it by under 0.01 eV. No negative state was found to be stable in the gap.", "At a charge of +2, with one unpaired electron and 34% of the atoms' spin on one Ga, it has 4 As at 2.50 to 2.54 Å and 6 Ga at 2.95 Å. At a charge of +1, it has 4 Ga at 2.62 Å and 6 As at 2.85 to 2.90 Å.", "The defect's own relaxation in HSE06 gained 0.01 eV at +3, 0.00 eV at +2, 0.01 eV at +1, 0.01 eV at 0 and 0.01 eV at −1.", "That near the valence-band top, and at so high a charge, (+2/+1) may not lie in the gap at all, given the error of the correction for the cell's size.", "The remaining notes are on the crystal's structure and ground state.", "At its size, the gap in r²SCAN is typically 20 to 40% too narrow, by our tests, and can be under half the real one."]}, "run_times": {"this_property": ["Our DFT code, r²SCAN single point (2 atoms, 6×6×6 k-mesh): 3 s on 4 vCPUs (AMD EPYC).", "Our DFT code, HSE06 single point with band energies (2 atoms, 7×7×7 k-mesh, bands at 1 k-point): 8 s on 16 vCPUs (AMD EPYC).", "Our DFT code, r²SCAN single point with band energies (2 atoms, 7×7×7 k-mesh, bands at 4 k-points): 4 s on 4 vCPUs (AMD EPYC).", "Our DFT code, r²SCAN DFPT Γ-point phonons, permittivity and Born charges with their ground state (2 atoms, 8×8×8 k-mesh, 8×8×8 k-mesh for the density and further k-points of its own for the field's response): 16 s on 4 vCPUs (Intel Xeon).", "pydefect, finite-size charge corrections, 22 runs: 2 to 3 s each on 4 vCPUs (AMD EPYC), summing to 48 s.", "Our DFT code, HSE06 single point of the perfect supercell for the step to the valence-band top (54 atoms, 1 k-point): 38 s on 16 vCPUs (Intel Xeon).", "Our DFT code, HSE06 single point with band edges for the step to the valence-band top (2 atoms, 576 k-points): 17 s on 16 vCPUs (Intel Xeon).", "Its runs, timed or not, include those on the perfect crystal, and the semilocal search for the defect's structures."]}}